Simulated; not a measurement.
{"formula": "YScSe3", "space_group": "C2/m", "property": "electric field gradients and quadrupole couplings", "method": {"name": "r²SCAN+rVV10", "program": "dft", "known_error": "In our tests on 74 crystals, 83 quadrupole couplings of various elements lay typically 10% from the measured ones, and within 25% four times in five, though small ones can be far off."}, "notes": ["The gradients are for atoms at rest. Vzz is the tensor's principal value of largest size. A coupling is the size of eQVzz/h, for the isotope's tabulated quadrupole moment Q (Stone, IAEA, INDC(NDS)-0833, 2021). A site's number counts its element's sites in the structure's order."], "caution": "The crystal's structure or ground state is in some doubt; see the notes after the results.", "structure": {"cell": {"a": 6.822, "b": 12.063, "c": 6.68, "beta": 109.79}, "sites": [["Y", "4g", 0, 0.3318, 0], ["Sc", "2a", 0, 0, 0], ["Sc", "2d", 0, 0.5, 0.5], ["Se", "4i", 0.25, 0, 0.743], ["Se", "8j", 0.244, 0.156, 0.2535]], "relaxed_in": "r²SCAN+rVV10", "starting_structure": "a calculated one from the Alexandria database"}, "values": {"sites": {"Y": {"Vzz_1e21_V_per_m2": -2.89, "asymmetry": 0.47}, "Sc1": {"Vzz_1e21_V_per_m2": 3.13, "asymmetry": 0.04, "Vzz_axis": "towards a neighbouring Se", "isotope": "45Sc", "quadrupole_coupling_size_MHz": 16.7, "highest_NQR_line_MHz": 3.57}, "Sc2": {"Vzz_1e21_V_per_m2": 0.43, "asymmetry": 0.77, "Vzz_axis": "at 62° to its shortest bond (to Se)", "isotope": "45Sc", "quadrupole_coupling_size_MHz": 2.28, "highest_NQR_line_MHz": 0.458}, "Se1": {"Vzz_1e21_V_per_m2": 7.47, "asymmetry": 0.27}, "Se2": {"Vzz_1e21_V_per_m2": 3.95, "asymmetry": 0.79}}}, "ground_state": {"method": "r²SCAN+rVV10", "program": "dft", "energy_above_hull_meV_per_atom": 25, "magnetic_order": "none"}, "notes_on_the_results": {"notes": ["The remaining notes are on the crystal's structure and ground state.", "At its size, the gap in r²SCAN+rVV10 is typically 20 to 40% too narrow, by our tests, and can be under half the real one."]}, "run_times": {"this_property": ["r²SCAN+rVV10 single point with electric field gradients (10 atoms, 180 k-points): 12 s on 16 vCPUs (AMD EPYC)."]}}